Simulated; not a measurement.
{"formula": "Sc12MgNi6", "space_group": "Im-3", "property": "orbital make-up of the electronic states", "method": {"name": "r²SCAN, with Löwdin's projections of the states", "program": "our DFT code", "known_error": "In our tests on 61 crystals, our DFT code and VASP agreed within 0.05 eV on a centre and 1 point on a share nine times in ten, but another choice of orbitals often changes a share by 10 to 60% of itself, and typically moves a centre by 0.1 eV, or by 0.3 for an early metal's d and 0.7 for a metal's p."}, "notes": ["Our DFT code projects the states on free atoms' orbitals, made orthogonal by Löwdin's method, and our own script averages over energy, so counts and shares are approximate.", "A shell's centre is the mean energy of the middle 80% of its filled states, over all its element's atoms, and its marks are the means around their 10% and 90% points. Its count includes its share of the bonds, so a formally empty shell has one too.", "Energies are from the Fermi level, and states are counted down to −12 eV, or −17 for Sc 3d. A shell may have gaps between its marks, so its centre is a mean and needn't be a level. Weight in a distant band can pull a mark far out, and the centre too.", "Densities of states are of both spins, and are converged to about 5%, except beside narrow peaks and in dips. Those at the Fermi level are averaged over about 0.1 eV, so beside a steep edge they take in its tail.", "The rest of the states lies in shells that aren't named, such as most elements' outer s, or in no orbital, as between the atoms. Most metals' empty p shells aren't projected on, so their neighbours' counts and shares take in part of that weight.", "The d shell of Sc is wide enough to take in part of the neighbours' states, so its weight in the filled states and at the Fermi level can be too high."], "caution": "The crystal's structure or ground state is in some doubt; see the notes after the results.", "values": {"filled_shells": {"Sc 3d": {"electrons_per_atom": 1.9, "centre_eV": -1.4, "lower_mark_eV": -3.2, "upper_mark_eV": -0.1}, "Ni 3d": {"electrons_per_atom": 8.9, "centre_eV": -2.25, "lower_mark_eV": -3.0, "upper_mark_eV": -1.3}}, "states_at_the_fermi_level_per_eV_per_atom": 1.23, "mean_states_per_eV_per_atom_in_ranges_from_the_fermi_level": {"−1.5 to 0 eV": 0.82, "−0.3 to 0 eV": 1.27, "0 to 0.3 eV": 0.95, "0 to 1.5 eV": 1.11}, "shares_at_the_fermi_level_percent": {"Sc 3d": 67, "Ni 3d": 11, "the rest": 21}, "states_at_the_fermi_level_per_eV_per_atom_of_its_element": {"Sc 3d": 1.32, "Ni 3d": 0.45}}, "structure": {"cell": {"a": 9.065}, "sites": [["Sc", "24g", 0, 0.1887, 0.3004], ["Mg", "2a", 0, 0, 0], ["Ni", "12e", 0.1287, 0, 0.5]], "relaxed_in": "r²SCAN", "starting_structure": "a calculated one from the Alexandria database"}, "ground_state": {"method": "r²SCAN", "program": "our DFT code", "energy_above_hull_meV_per_atom": 50, "magnetic_order": "ferromagnetic", "kind_of_order_is_decided_in_this_method": false}, "notes_on_the_results": {"notes": ["Within 1.5 eV of the Fermi level the density of states, per eV and atom and averaged over about 0.1 eV, is highest (1.78) at +1.00 eV. Within 1.5 eV of the Fermi level it is lowest (0.36) at +0.40 eV.", "The remaining notes are on the crystal's structure and ground state.", "The magnetic order is undecided, since the lowest states are too close to rank with confidence. DFT often gives a metal weak moments that the real one lacks, so this one's may not be real."]}, "run_times": {"this_property": ["Our DFT code, r²SCAN single point with density of states (19 atoms, 6×6×6 k-mesh, 10×10×10 k-mesh for the density of states, spin-polarised): 1.8 min on 16 vCPUs (Intel Xeon)."]}}